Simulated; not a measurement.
{"material": "A free film of monoclinic (P2₁/c) HfO2 with (-101) faces, 8 layers of cations thick, at its crystal's own lattice, bare", "series": ["A free film of HfO2, about 1.5 nm thick, at its crystal's own lattice, bare. What changes is the phase and its face.", "A free film of HfO2 with faces that come from the fluorite cube's {110}, 8 layers of cations thick, at its crystal's own lattice, bare. What changes is the phase and its face.", "A free film of a compound in the phase monoclinic (P2₁/c) with (-101) faces, 8 layers of cations thick, at its crystal's own lattice, bare. What changes is the compound.", "A free film of monoclinic (P2₁/c) HfO2 with (-101) faces, at its crystal's own lattice, bare. What changes is the thickness.", "A free film of monoclinic (P2₁/c) HfO2 with (-101) faces, 8 layers of cations thick, bare. What changes is the strain.", "A free film of monoclinic (P2₁/c) HfO2 with (-101) faces, 8 layers of cations thick, at its crystal's own lattice, with both faces ended alike. What changes is the ending.", "A free film of monoclinic (P2₁/c) HfO2 with (-101) faces, 8 layers of cations thick, at its crystal's own lattice, bare. What changes is the cell, in which a larger one allows more reconstructions."], "method": "Plane-wave PAW DFT in VASP 6.6.1, with static nuclei and a 600 eV cutoff, on a neutral periodic film of Hf16O32 with 14 Å of vacuum and a dipole correction. It was cut from the crystal's r²SCAN+rVV10 structure (indexed on a cell of 5.087, 5.183 and 5.249 Å at 90.0°, 99.3° and 90.0°), with a face of 5.183 × 6.693 Å at 90.0°. Energies are on a 2×1 k-mesh that is shifted off Γ. Levels are on a 2×2 one with Γ, which can miss a band's edge, and so are HSE06's energies, as differences from r²SCAN+rVV10's. One-shot HSE06 is HSE06's energy and levels on r²SCAN+rVV10's orbitals, without self-consistency. There is no vibrational energy, substrate or electrode. The learned potential PET-MAD, with an electrostatic term of ours, relaxed 390 arrangements of a face on 2 cuts of the crystal, with the inside held, and then 26 whole films. It also relaxed 6 starts made from the forms that like films take at another thickness or strain, in a smaller cell or in a like compound. With steps from PET-MAD, r²SCAN+rVV10 relaxed 1 structure. No larger cell was searched, and no other phase unless this film or a like one fell into it. Every atom was free, with no symmetry. The other functionals' values are single points on that structure and on its crystal's. By our own marks, a film keeps its phase if at most a twentieth of its middle layers' bonds break, as few are new, and as vectors they lie within 0.42 Å of the crystal's on average. A bond that moves by over 1.2 Å counts as broken.", "known_errors": ["r²SCAN+rVV10's bare surface energies, as means over Wulff shapes, against 17 measured on oxides, nearly all by calorimetry on powders: 28% off on average (our mark is 25%), and 7 are too large in size; the changes between them are 79% off (mark 50%), and 37 of 49 go the right way. This missed our marks. The measurements disagree too: monoclinic ZrO2 has 3.45 J/m² by its heat of solution (Radha et al., 2009), and 1.93 by that of adsorbing water (Drazin and Castro, 2015).", "r²SCAN+rVV10's shifts of the outer atoms, against 18 from diffraction on TiO2, Al2O3, MgO and ZnO: 64% off on average (our mark is 40%), and 12 are too large in size; 16 of 18 have the right sign. This missed our marks.", "The crystals' ionisation energies in HSE06, one-shot or self-consistent, against 9 from photoemission on oxides and GaN: 7% off on average (our mark is 10%), and 3 are too large in size; the changes between them are 71% off (mark 50%), and 24 of 27 go the right way. This missed our marks.", "A search with twice the effort, from another seed, found a lower form, by over 0.02 J/m², in 0 of 40 bare films that keep their phase. The largest gain was 0.00 J/m², or 0% of their mean surface energy.", "The records give the forms so found, but a film with no such start may have missed as much.", "In PBEsol, Quantum ESPRESSO's energies for each area differ from VASP's by 1.1% on average, in 82 of our bare films.", "On average over the 348 of our bare HfO2 films that had both, one-shot HSE06 differs from self-consistent HSE06 by 0.3% in the energy for each area, +0.05 eV (+0.6%) in the ionisation energy and +0.13 eV (+2.5%) in the gap.", "Another code, our DFT code, with its own PAW files, puts the polar, antipolar and tetragonal crystals' r²SCAN+rVV10 energies over the monoclinic's within 2.1 meV per cation of VASP's, and within 3.5%."], "thickness_at_the_crystal's_density_nm": 1.57, "r²SCAN+rVV10_phase": "Of the 78 bonds that its middle has as cut, it has broken 0, and it has made 0 new. As vectors they lie 0.08 Å from the crystal's. The coordination there is 6.7. So it keeps its phase.", "energies": {"about": "The film's energy over that of its crystal, for the area of its two faces, so it's their mean.", "surface_energy_J_per_m2": {"r²SCAN+rVV10": 1.85, "r²SCAN": 1.616, "PBEsol": 1.496, "LDA": 1.713, "one-shot HSE06": 1.473, "HSE06": 1.467, "spread_as_percent_of_the_main_value": 21}, "the_compound's_usual_phase": "monoclinic (P2₁/c)", "the_film's_energy_over_that_phase's_crystal_meV_per_cation": {"r²SCAN+rVV10": 500.7, "r²SCAN": 437.3, "PBEsol": 404.7, "LDA": 463.7, "one-shot HSE06": 398.5, "HSE06": 397.1}}, "r²SCAN+rVV10_stress": {"about": "The film's stress beyond its crystal's, as the mean of its two faces. It's positive where a face would shrink, and x is along the cell's first axis.", "surface_stress_N_per_m": {"xx": -2.18, "yy": 5.47, "xy": -0.01}}, "levels_eV": {"the_top's_vacuum_over_the_bottom's": {"r²SCAN+rVV10": 0.01, "r²SCAN": 0.01, "PBEsol": 0.01, "LDA": 0.01, "HSE06": 0.01}, "about_the_edges": "Against the vacuum beside each face. The film's own edges are its last filled and first empty levels, wherever in the film they lie. The crystal's edges are those of the bulk, placed by the mean potential at the middle layers' cations, so they leave out surface states and confinement.", "the_film's_own_edges": {"r²SCAN+rVV10": {"top": {"ionisation_energy": 6.89, "electron_affinity": 2.37}, "bottom": {"ionisation_energy": 6.88, "electron_affinity": 2.36}, "gap": 4.52}, "one-shot HSE06": {"top": {"ionisation_energy": 7.65, "electron_affinity": 1.91}, "bottom": {"ionisation_energy": 7.64, "electron_affinity": 1.91}, "gap": 5.73}, "HSE06": {"top": {"ionisation_energy": 7.61, "electron_affinity": 2.0}, "bottom": {"ionisation_energy": 7.6, "electron_affinity": 1.99}, "gap": 5.61}}, "the_crystal's_edges": {"r²SCAN+rVV10": {"top": {"ionisation_energy": 7.05, "electron_affinity": 2.49}, "bottom": {"ionisation_energy": 7.04, "electron_affinity": 2.49}, "gap": 4.55}, "one-shot HSE06": {"top": {"ionisation_energy": 7.79, "electron_affinity": 2.03}, "bottom": {"ionisation_energy": 7.78, "electron_affinity": 2.02}, "gap": 5.76}, "HSE06": {"top": {"ionisation_energy": 7.74, "electron_affinity": 2.09}, "bottom": {"ionisation_energy": 7.74, "electron_affinity": 2.08}, "gap": 5.66}}}, "r²SCAN+rVV10_structure": {"about": "Coordinations are Hoppe's effective ones, with their weighted bond lengths. An anion's charge is Bader's, with its hydrogens'. A face's anions are those down to 1.2 Å under its outer layer of cations.", "space_group_within_0.05_A": "P2_1", "its_cut_leaves_two_like_faces": true, "the_crystal": {"coordination": 6.8, "bond_A": 2.125, "bader_charge_e": 2.65, "anions": ["4 O on 3 cations at 2.08 Å, -1.30 e", "4 O on 4 cations at 2.19 Å, -1.35 e"]}, "layers_of_cations_from_the_top": {"coordination": [5.0, 6.8, 6.7, 6.8, 6.8, 6.7, 6.8, 5.0], "bond_A": [2.064, 2.122, 2.13, 2.126, 2.126, 2.13, 2.122, 2.063], "bader_charge_e": [2.58, 2.65, 2.65, 2.65, 2.65, 2.65, 2.65, 2.58]}, "spacings_between_them_A": [1.789, 1.954, 1.984, 1.943, 1.984, 1.952, 1.786], "their_changes_from_the_crystal's_percent": [-9.1, -0.7, 0.8, -1.3, 0.8, -0.9, -9.3], "each_face's_anions_and_any_foreign_ones_inside": {"top": ["1 O on 2 cations at 2.01 Å, -1.27 e", "4 O on 3 cations at 2.11 Å, -1.30 e"], "bottom": ["1 O on 2 cations at 2.01 Å, -1.27 e", "4 O on 3 cations at 2.11 Å, -1.30 e"]}, "cell_A": [[5.183, 0.0, 0.0], [0.0, 6.693, 0.0], [0.0, 0.0, 29.7]], "fractional_positions": {"O": "0.9742 0.8315 0.7641; 0.7645 0.3859 0.7346; 0.2339 0.3321 0.7265; 0.6292 0.0553 0.6993; 0.1204 0.9216 0.6854; 0.7332 0.6474 0.6709; 0.2586 0.5843 0.6612; 0.8566 0.3206 0.6341; 0.3649 0.1684 0.6297; 0.7595 0.9034 0.6033; 0.2391 0.8344 0.5924; 0.1475 0.4211 0.5661; 0.6499 0.5783 0.5659; 0.7424 0.1637 0.5380; 0.2601 0.0957 0.5279; 0.3507 0.6778 0.5003; 0.8508 0.8378 0.4995; 0.7601 0.4198 0.4719; 0.2427 0.3518 0.4618; 0.1496 0.9373 0.4338; 0.6473 0.0944 0.4337; 0.7390 0.6813 0.4074; 0.2595 0.6122 0.3965; 0.8662 0.3470 0.3703; 0.3573 0.1951 0.3656; 0.7586 0.9309 0.3386; 0.2330 0.8683 0.3289; 0.6192 0.5927 0.3149; 0.1279 0.4604 0.3003; 0.7335 0.1836 0.2734; 0.2643 0.1298 0.2653; 0.4756 0.6842 0.2359", "Hf": "0.9661 0.0948 0.7312; 0.0147 0.6076 0.7197; 0.5277 0.3538 0.6777; 0.4590 0.8739 0.6527; 0.9588 0.6089 0.6079; 0.0415 0.1316 0.5909; 0.5410 0.8711 0.5414; 0.4604 0.3864 0.5238; 0.9604 0.1291 0.4760; 0.0410 0.6444 0.4584; 0.5415 0.3840 0.4089; 0.4588 0.9065 0.3919; 0.9591 0.6415 0.3472; 0.0274 0.1618 0.3221; 0.5143 0.9084 0.2802; 0.4660 0.4209 0.2688"}}, "run_times": ["a crystal's r²SCAN+rVV10 relaxation in VASP, with steps from PET-MAD (12 atoms): 473 s on 16 vCPUs (AMD EPYC).", "a search of the faces with the learned potential PET-MAD, 3 runs (48 atoms): 101 to 237 s each on 16 vCPUs (AMD EPYC).", "a film's r²SCAN+rVV10 relaxation in VASP, with steps from PET-MAD (48 atoms): 478 s on 16 vCPUs (AMD EPYC).", "relaxations with the learned potential PET-MAD, 2 runs (48 atoms): 35 to 50 s each on 8 vCPUs (AMD EPYC).", "a film's single points in VASP, in r²SCAN+rVV10, r²SCAN, PBEsol and the LDA, with Bader's charges by critic2 (48 atoms): 663 s on 16 vCPUs (AMD EPYC).", "a film's one-shot HSE06 single point in VASP, after one in r²SCAN+rVV10 (48 atoms): 652 s on 16 vCPUs (AMD EPYC).", "a film's HSE06 single point in VASP, after one in r²SCAN+rVV10 (48 atoms): 3,932 s on 32 vCPUs (AMD EPYC).", "a crystal's single points in VASP, in r²SCAN+rVV10, r²SCAN, PBEsol and the LDA, with Bader's charges by critic2 (12 atoms): 165 s on 8 vCPUs (Intel Xeon).", "a crystal's one-shot HSE06 single point in VASP, after one in r²SCAN+rVV10, 2 runs (12 atoms): 103 to 135 s each on 8 vCPUs (AMD EPYC, Intel Xeon).", "a crystal's HSE06 single point in VASP, after one in r²SCAN+rVV10 (12 atoms): 998 s on 16 vCPUs (AMD EPYC).", "a crystal's single points in VASP, in r²SCAN+rVV10, r²SCAN, PBEsol and the LDA, with Bader's charges by critic2 (12 atoms): 176 s on 16 vCPUs (AMD EPYC).", "a crystal's HSE06 single point in VASP, after one in r²SCAN+rVV10 (12 atoms): 583 s on 32 vCPUs (AMD EPYC)."]}